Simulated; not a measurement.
{"formula": "Hf2Ga", "space_group": "I4/mcm", "property": "surface energy and work function", "of": {"face": "(1 1 0)", "terminations": ["2 Hf, with Hf at 1.46 Å beneath it as cut", "Hf, with 2 Ga at 0.91 Å beneath it as cut"]}, "method": {"name": "r²SCAN on a slab", "program": "dft", "known_error": "In our r²SCAN tests, work functions were 0.2 eV too low on average and up to 0.7 (37 faces of 16 crystals), and five elements' mean surface energies within 21% of measurement; compounds' are untested."}, "notes": ["The surface stress is rough: in our test on one face of a metal, it went from 0.8 to 1.9 N/m with the mesh and the thickness.", "The cut breaks 36.2 Hf–Hf (2.91 to 3.58 Å) and 16.1 Hf–Ga (2.85 Å) bonds per nm², for the two new faces together.", "The slab's two sides differ, so its energy and stress are their means, and any pair of numbers is in the order of the terminations.", "The slab is bare and stoichiometric. A learned potential (PET-OMat) chose its cut and starting positions, from which r²SCAN relaxed it, with its middle held. A reconstruction may have been missed, and no other thickness was tried.", "The values leave out spin–orbit coupling."], "values": {"mean_surface_energy_J_per_m2": 2.22, "work_function_eV": [3.51, 3.44], "mean_tensile_surface_stress_averaged_over_directions_N_per_m": 1.1, "outer_atoms_move_out_from_slab_middle_A": [{"Hf": -0.13}, {"Hf": -0.38}]}, "structure": {"cell": {"a": 6.682, "c": 5.263}, "sites": [["Hf", "8h", 0.1541, 0.6541, 0], ["Ga", "4a", 0, 0, 0.25]], "relaxed_in": "r²SCAN", "starting_structure": "a measured one from the Crystallography Open Database", "slab": {"atoms": 18, "thickness_A": 14.2, "surface_cell": {"a": 5.26, "b": 5.41, "gamma": 60.9}}}, "ground_state": {"method": "r²SCAN", "program": "dft", "energy_above_hull_meV_per_atom": 0, "magnetic_order": "none"}, "run_times": {"this_property": ["The learned potential PET-OMat, first guess at the structure, which DFT may not use (6 atoms): 10 s on 4 vCPUs (Intel Xeon).", "The learned potential PET-OMat, screening and relaxations of candidate slabs, 3 runs (at most 112 atoms): from 34 s (1 face) to 3.6 min (13 faces) on 16 vCPUs, summing to 4.7 min.", "r²SCAN relaxation in a fixed cell (24 atoms, 49 k-points, cell with vacuum, 6 steps): 81 s on 16 vCPUs (AMD EPYC).", "r²SCAN relaxation in a fixed cell (18 atoms, 49 k-points, cell with vacuum, 5 steps): 2.6 min on 4 vCPUs (Intel Xeon Platinum 8375C).", "r²SCAN single point, 4 runs: from 70 s (6 atoms, 1,600 k-points) to 2.7 min (18 atoms, 121 k-points, cell with vacuum) on 4 vCPUs, summing to 8.1 min.", "r²SCAN relaxation in a fixed cell, 2 runs (cell with vacuum): 44 s (30 atoms, 42 k-points, 5 steps) and 3.7 min (60 atoms, 21 k-points, 7 steps) on 16 vCPUs (Intel Xeon).", "r²SCAN single point, 3 runs: from 82 s (30 atoms, 99 k-points, cell with vacuum) to 7.6 min (60 atoms, 55 k-points, cell with vacuum) on 16 vCPUs (Intel Xeon), summing to 10 min.", "r²SCAN single point (6 atoms, 1,980 k-points): 2.6 min on 4 vCPUs (Intel Xeon).", "Together these used 6.5 vCPU-hours.", "These runs were for 4 cuts of its faces together."]}}